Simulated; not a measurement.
{"formula": "C28H46Li2N4", "space_group": "P-1", "property": "relaxed structure and formation energy", "method": {"name": "r²SCAN+rVV10", "program": "dft", "known_error": "On molecular and organic crystals with hydrogen in our tests, none with a Hubbard U, it put 14 formation energies 0.1 eV per atom below their measured enthalpies, and made volumes 5% too small, on average. Its competing phases and elements may have used any of our builds. Put on one zero, their energies agreed within 0.13 meV per atom in nine of ten, but about one magnetic run in fifty ended in another state."}, "notes": ["The hull is built from a list of measured and predicted phases of these elements, in the same method. Most of those were relaxed by a learned potential and then loosely by DFT, which in a few left the potential's cell as it was.", "The formation energy leaves out zero-point energy, which matters with so much hydrogen.", "The cohesive energy is relative to free atoms, and not to free molecules.", "An organic compound can lie far above the hull and still keep, since its bonds change only over high barriers.", "The groups are judged by their atoms' distances, and leave out bonds to metals.", "A label such as C1 counts that element's sites, in the structure's order.", "The formation energy is relative to bcc Li, graphite, N₂ molecules and H₂ molecules.", "Our list of phases has no other structure of this formula, so none was compared."], "caution": "Some of these results are doubtful; see the notes after them.", "values": {"formation_energy_eV_per_atom": -0.1, "energy_above_hull_meV_per_atom": 146, "cohesive_energy_eV_per_atom": 4.42, "band_gap_eV": 0.66, "gap_is_direct": false, "least_direct_gap_eV": 0.68, "density_g_per_cm3": 1.12, "volume_Å3_per_atom": 8.36, "magnetic_order": "none", "covalent_groups_of_non_metals_per_formula_unit": {"C6H16N2": 2, "C10H8": 1, "C6H6": 1}, "dimensions_of_bonding": 0, "is_polar": false, "nearest_neighbours_Å": {"C–H": 1.08, "C–C": 1.37, "C–N": 1.46, "Li–N": 2.11}, "neighbours": {"Li": "2 N at 2.11 and 2.13 Å and 4 C (1 at 2.27, 1 at 2.28 and 2 at 2.29 Å) [2 more C at 2.58 Å]", "C1, C5, C10 and C13": "3 H at 1.09 to 1.10 Å and 1 N at 1.46 Å", "C2, C4, C7 and C8": "1 H at 1.08 to 1.09 Å, 2 C at 1.37 to 1.44 Å (C–C–C 119 to 121°) and 1 Li at 2.27 to 2.29 Å", "C3": "3 C (1 at 1.42, 1 at 1.43 and 1 at 1.45 Å)", "C6 and C9": "2 H at 1.09 to 1.10 Å (106 to 107° apart), 1 N at 1.46 to 1.47 Å and 1 C at 1.52 Å (N–C–C 111 to 112°)", "C11, C12 and C14": "1 H at 1.09 Å and 2 C at 1.39 Å (C–C–C 120°)", "N1 and N2": "3 C at 1.46 to 1.47 Å and 1 Li at 2.11 to 2.13 Å", "H1, H2, H3, H4, H5, H6, H7, H8, H9, H10, H11, H12, H13, H14, H15, H16, H17, H18, H19, H20, H21, H22 and H23": "1 C at 1.08 to 1.10 Å"}, "lowest_mixture_of_other_formulas": [{"formula": "CH4", "space_group": "I-43m", "share_of_atoms": 0.625, "formation_energy_eV_per_atom": -0.258, "structure_is_from": "the Materials Project"}, {"formula": "C", "share_of_atoms": 0.212}, {"formula": "NH3", "space_group": "P2_13", "share_of_atoms": 0.1, "formation_energy_eV_per_atom": -0.365, "structure_is_from": "the Materials Project"}, {"formula": "Li2CN2", "space_group": "I4/mmm", "share_of_atoms": 0.062, "formation_energy_eV_per_atom": -0.778, "structure_is_from": "the Materials Project"}], "energy_above_that_mixture_meV_per_atom": 146}, "structure": {"cell": {"a": 8.477, "b": 8.877, "c": 9.935, "alpha": 101.95, "beta": 98.23, "gamma": 109.93}, "sites": [["Li", "2i", 0.1712, 0.436, 0.3305], ["C", "2i", 0.0008, 0.1032, 0.3564], ["C", "2i", 0.0455, 0.4656, 0.6792], ["C", "2i", 0.074, 0.5243, 0.558], ["C", "2i", 0.1123, 0.6669, 0.3258], ["C", "2i", 0.1451, 0.3743, 0.0122], ["C", "2i", 0.1966, 0.1769, 0.1243], ["C", "2i", 0.2373, 0.6272, 0.5443], ["C", "2i", 0.2528, 0.7122, 0.4356], ["C", "2i", 0.2546, 0.1446, 0.2632], ["C", "2i", 0.2814, 0.2348, 0.5134], ["C", "2i", 0.353, 0.8677, 0.9138], ["C", "2i", 0.4072, 0.875, 0.0551], ["C", "2i", 0.4224, 0.4475, 0.1622], ["C", "2i", 0.446, 0.9931, 0.8588], ["N", "2i", 0.1805, 0.213, 0.3735], ["N", "2i", 0.2367, 0.355, 0.1393], ["H", "2i", -0.0091, 0.9774, 0.361], ["H", "2i", 0.0064, 0.3089, -0.0017], ["H", "2i", 0.0524, 0.8448, 0.5603], ["H", "2i", 0.0769, 0.9074, 0.7453], ["H", "2i", 0.0566, 0.1135, 0.0869], ["H", "2i", 0.1202, 0.7284, 0.2419], ["H", "2i", 0.1562, 0.4995, 0.7657], ["H", "2i", 0.1712, 0.5058, 0.0229], ["H", "2i", 0.183, 0.3238, 0.9166], ["H", "2i", 0.22, 0.0097, 0.2476], ["H", "2i", 0.225, 0.287, 0.5941], ["H", "2i", 0.255, 0.1253, 0.0436], ["H", "2i", 0.2387, 0.7646, 0.8465], ["H", "2i", 0.2839, 0.1156, 0.5275], ["H", "2i", 0.3477, 0.6622, 0.6311], ["H", "2i", 0.3742, 0.8107, 0.4406], ["H", "2i", 0.3345, 0.7784, 0.0991], ["H", "2i", 0.3949, 0.2025, 0.2986], ["H", "2i", 0.4138, 0.3208, 0.5266], ["H", "2i", 0.4043, 0.9865, 0.7485], ["H", "2i", 0.4471, 0.5784, 0.1698], ["H", "2i", 0.4744, 0.3979, 0.0757], ["H", "2i", 0.4916, 0.4417, 0.2611]], "relaxed_in": "r²SCAN+rVV10", "before_relaxation": {"source": "a measured one from the Crystallography Open Database", "space_group": "P-1", "cell": {"a": 8.701, "b": 9.007, "c": 10.101, "alpha": 101.93, "beta": 98.28, "gamma": 109.54}, "sites": [["Li", "2i", 0.1677, 0.4322, 0.3313], ["C", "2i", 0.0054, 0.1055, 0.3522], ["C", "2i", 0.0436, 0.4661, 0.676], ["C", "2i", 0.072, 0.5234, 0.5573], ["C", "2i", 0.1101, 0.6626, 0.3286], ["C", "2i", 0.1467, 0.376, 0.0188], ["C", "2i", 0.2004, 0.1801, 0.1272], ["C", "2i", 0.2302, 0.6224, 0.543], ["C", "2i", 0.2452, 0.7054, 0.4356], ["C", "2i", 0.2548, 0.1473, 0.2634], ["C", "2i", 0.275, 0.2307, 0.5085], ["C", "2i", 0.36, 0.8719, 0.9176], ["C", "2i", 0.4139, 0.8798, 0.0541], ["C", "2i", 0.4149, 0.4467, 0.1651], ["C", "2i", 0.445, 0.9908, 0.8626], ["N", "2i", 0.18, 0.2129, 0.3706], ["N", "2i", 0.2355, 0.3548, 0.1429], ["H", "2i", 0.0003, 0.9989, 0.3576], ["H", "2i", 0.0285, 0.317, 0.0047], ["H", "2i", 0.0408, 0.8496, 0.576], ["H", "2i", 0.0581, 0.9032, 0.737], ["H", "2i", 0.0811, 0.1184, 0.0908], ["H", "2i", 0.1175, 0.7164, 0.2591], ["H", "2i", 0.1263, 0.5128, 0.7582], ["H", "2i", 0.1685, 0.4903, 0.0304], ["H", "2i", 0.1846, 0.3349, 0.9396], ["H", "2i", 0.2217, 0.0302, 0.2499], ["H", "2i", 0.2253, 0.2742, 0.5781], ["H", "2i", 0.2585, 0.1425, 0.0606], ["H", "2i", 0.2648, 0.7846, 0.8625], ["H", "2i", 0.2731, 0.1256, 0.516], ["H", "2i", 0.3266, 0.634, 0.6045], ["H", "2i", 0.3461, 0.7874, 0.4391], ["H", "2i", 0.3552, 0.7976, 0.091], ["H", "2i", 0.376, 0.1971, 0.2939], ["H", "2i", 0.3888, 0.3039, 0.5219], ["H", "2i", 0.4089, 0.9855, 0.7699], ["H", "2i", 0.4348, 0.56, 0.1733], ["H", "2i", 0.4546, 0.4039, 0.0877], ["H", "2i", 0.4732, 0.4366, 0.2489]]}}, "measured": ["Measured at 173 K: a = 8.701 Å, b = 9.007 Å, c = 10.101 Å, α = 101.93°, β = 98.28° and γ = 109.54° (Melero et al., Dalton Transactions, 2009; COD 7000548). The relaxed volume is 5.8% smaller. In the measured cell, the relaxed fractional coordinates put every atom but H within 0.08 Å of its measured place, and every H within 0.33 Å. A measured place of H is often rough, above all where it was found with X-rays, which hardly see H and put it too near the atom that it is bonded to."], "notes_on_the_results": {"notes": ["DFT reaches this structure both by itself and after a learned potential has taken the relaxation's first steps. No distortion of lower symmetry was looked for, except any that an order of spins or orbitals brings, so the crystal may be unstable against one.", "With a gap as narrow as this crystal's, r²SCAN+rVV10 can put the wrong valley lowest, as it does in Ge.", "Its volume ends 6% smaller than in the measured structure from which it began. The calculation leaves out thermal and zero-point expansion.", "The strongest bonds, judged by their lengths, form separate Li₂C₂₂N₄H₄₀ and C₆H₆ groups, and the shortest contact between those is H–H at 2.03 Å. That joins two of one kind of part, and not parts of different kinds. Between atoms other than H it is C–C at 3.43 Å.", "No moments survive from a start with parallel spins.", "The band gap is indirect, from a point near k = (−0.47, 0.07, 0.21) to the zone-boundary point k = (0, 0, 0.5). The least direct gap lies at Γ. Here k is in the reciprocal axes of the conventional cell.", "In our tests on crystals of molecules, so narrow a gap in r²SCAN+rVV10 was typically 25 to 40% narrower than HSE06's, which may itself be too narrow."]}, "run_times": {"relaxation_and_ground_state": ["The learned potential PET-MAD, first guess at the structure, which DFT may not use (80 atoms): 58 s on 4 vCPUs (AMD EPYC).", "r²SCAN+rVV10 single point, 2 runs (80 atoms, 18 k-points, spin-polarised): 13 to 26 s each on 16 vCPUs (AMD EPYC).", "r²SCAN+rVV10 relaxation, 4 runs (80 atoms): from 21 s (18 k-points, 7 steps) to 48 s (36 k-points, 14 steps) on 16 vCPUs, summing to 2.2 min.", "r²SCAN+rVV10 single point with band energies, 2 runs (80 atoms, 48 k-points): 33 s (bands at 92 k-points) and 39 s (bands at 154 k-points) on 16 vCPUs (AMD EPYC).", "Together these used 69 vCPU-minutes."]}}